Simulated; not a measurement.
{"formula": "GaAlAs2", "space_group": "I-42d", "property": "point defect", "of": {"defect": "As vacancy"}, "method": {"name": "HSE06 supercell at one k-point, with the atoms held where r²SCAN left them after a search in PBEsol, and corrected for its size", "program": "VASP 6.6.1, with our DFT code for the band gap and the permittivities, and pydefect 0.10.1 for the correction", "known_error": "Seven anion vacancies' levels were 0.5 eV from measured ones on average."}, "notes": ["Only the nearest neighbours are listed, so longer bonds may be left out.", "The remaining notes are on the crystal's structure and ground state.", "The gap in r²SCAN is typically 20 to 30% too narrow, by our tests."], "caution": "Some of these results are doubtful; see the notes after them.", "structure": {"cell": {"a": 5.672, "c": 11.349}, "sites": [["Ga", "4a", 0, 0, 0], ["Al", "4b", 0, 0, 0.5], ["As", "8d", 0.2501, 0.25, 0.125]], "relaxed_in": "r²SCAN", "starting_structure": "a calculated one from the Alexandria database"}, "values": {"host_band_gap_eV": 2.08, "stable_charges": [3, 1, -1, -3], "further_charges_may_be_stable": true, "transition_levels": [{"charges": "+3/+1", "above_valence_band_eV": 0.24, "below_conduction_band_eV": 1.84}, {"charges": "+1/-1", "above_valence_band_eV": 1.05, "below_conduction_band_eV": 1.03}, {"charges": "-1/-3", "above_valence_band_eV": 1.85, "below_conduction_band_eV": 0.23}]}, "ground_state": {"method": "r²SCAN", "program": "our DFT code", "energy_above_hull_meV_per_atom": 4, "magnetic_order": "none"}, "notes_on_the_results": {"notes": ["Charges from +3 to −3 were calculated, in a supercell of 48 atoms whose images lie 10.6 Å apart. There, at one mean-value k-point, away from Γ, VASP relaxed 20 defect structures with PBEsol, and then, with r²SCAN, the best at each charge that the defect held. A relaxation stops, often at its first step in the second functional, once it is predicted to gain under 4 meV more in the first or 8 meV in the second, and that gain is counted. One that runs out of steps may have up to 50 meV left. The size correction (after Kumagai and Oba) uses a static permittivity of 11.7.", "VASP then ran HSE06 on seven of the defect's structures and on the perfect cell, with the atoms held. Those are the states that were stable in r²SCAN or might become so, and the hybrid hasn't tested any other charge. The valence-band top is the perfect cell's highest level, moved by r²SCAN's step from its k-point to the true top, and the gap of 2.1 eV is HSE06's by our DFT code.", "As the Fermi level rises through the gap, the defect's charge goes from +3 to +1, then −1, then −3. (+3/+1) lies 0.24 eV above the valence-band top and 1.84 eV below the conduction-band bottom. It takes more than one electron at once, but there the charge +2 lies 0.10 eV higher, so near that a negative U isn't shown. (+1/−1) lies 1.05 eV above the valence-band top and 1.03 eV below the conduction-band bottom. It takes more than one electron at once (negative U), and there the charge 0 lies 0.13 eV higher. (−1/−3) lies 1.85 eV above the valence-band top and 0.23 eV below the conduction-band bottom. It takes more than one electron at once (negative U), and there the charge −2 lies 0.11 eV higher.", "Counting from the valence-band top, the study from r²SCAN's energies, in the same gap, has (+3/+1) at 0.13 eV; (+1/−1) at 0.97 eV; (−1/−3) at 1.74 eV.", "At a charge of +3, its 2 nearest Ga (at first 2.46 Å away) move about 0.55 Å outwards, and its 2 nearest Al (at first 2.46 Å away) move about 0.55 Å outwards. At a charge of +1, its 2 nearest Ga (at first 2.46 Å away) move by up to 0.4 Å outwards, and its 2 nearest Al (at first 2.46 Å away) move about 0.25 Å inwards. At a charge of −1, its 2 nearest Ga (at first 2.46 Å away) move about 0.4 Å inwards, and its 2 nearest Al (at first 2.46 Å away) move about 0.3 Å inwards. At a charge of −3, one Al atom nearby moves 1.3 Å towards the site, and then has 2 Ga at 2.63 to 2.70 Å, 1 Al at 2.67 Å and 3 As at 2.85 to 2.94 Å.", "That near the valence-band top, and at so high a charge, (+3/+1) may not lie in the gap at all, given the error of the correction for the cell's size. That near the conduction-band bottom, and at so high a charge, (−1/−3) may not lie in the gap at all, given the error of the correction for the cell's size.", "Another form of this crystal is 1 meV per atom lower, so this one may be unstable to a distortion that this supercell can't hold."]}, "run_times": {"this_property": ["Our DFT code, r²SCAN single point (8 atoms, 75 k-points): 6 s on 4 vCPUs (AMD EPYC).", "Our DFT code, HSE06 single point with band energies (8 atoms, 75 k-points, bands at 3 k-points): 44 s on 16 vCPUs (AMD EPYC).", "Our DFT code, r²SCAN single point with band energies (8 atoms, 5×5×5 k-mesh, bands at 4 k-points): 7 s on 4 vCPUs (AMD EPYC).", "Our DFT code, r²SCAN DFPT Γ-point phonons, permittivity and Born charges with their ground state (8 atoms, 75 k-points, 7×7×7 k-mesh for the density and further k-points of its own for the field's response): 45 s on 16 vCPUs (AMD EPYC).", "pydefect, finite-size charge corrections, 29 runs: 2 to 3 s each on 4 vCPUs (AMD EPYC), summing to 65 s.", "Its runs, timed or not, include those on the perfect crystal, and the semilocal search for the defect's structures."]}}